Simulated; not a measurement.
{"formula": "AgCuGeSe3", "space_group": "Cc", "property": "a calculation that gave no result", "of": {"calculation": "the study of a defect in DD-RSH-CAM", "settings": {"put": "vacancy", "on": "Se"}}, "method": {"name": "the study of a defect in DD-RSH-CAM, for the crystal as relaxed in r²SCAN", "program": "dft"}, "notes": ["The remaining notes are on the crystal's structure and ground state.", "r²SCAN puts Cu's and Ag's filled d levels too high, so such a compound's gap is typically 0.6 to 1.1 eV too narrow, and can close."], "structure": {"cell": {"a": 7.029, "b": 12.172, "c": 7.079, "beta": 111.36}, "sites": [["Ag", "4a", 0, 0.2505, 0], ["Cu", "4a", -0.0023, 0.0849, 0.4864], ["Ge", "4a", 0.0222, 0.417, 0.5151], ["Se", "4a", 0.3703, 0.0724, 0.6349], ["Se", "4a", 0.3823, 0.4305, 0.6252], ["Se", "4a", 0.4028, 0.2474, 0.103]], "relaxed_in": "r²SCAN", "starting_structure": "a calculated one from the Materials Project"}, "ground_state": {"method": "r²SCAN", "program": "dft", "energy_above_hull_meV_per_atom": 20, "magnetic_order": "none"}, "notes_on_the_results": {"notes": ["In r²SCAN the crystal has almost no gap, so it has no permittivity from which to take a share of exact exchange."]}}